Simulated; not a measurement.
{"molecule": "Ta(vinyl)Cl4", "what": "The cross section and rate for the ionisation of tetrachloro(vinyl)tantalum by electrons, with its polarisability, in the gas", "formula": "C2H3Cl4Ta", "ligands": {"vinyl": "vinyl"}, "about": "Each species is calculated as one molecule in vacuum, in its lowest form found. Molecules are chosen to fill series, and some have never been made.", "series": ["The ions of TaCl4X, in the gas"], "method": {"structure": "The lowest form found of the neutral, a singlet, from starts that the learned potential OrbMol-v2 proposed. It was relaxed in ωB97X-D3(BJ), in PySCF.", "cross_section": "The binary-encounter-Bethe (BEB) model of Kim and Rudd (Phys. Rev. A 50, 3954), a formula with no fitted constant, on the binding and kinetic energies of Hartree–Fock orbitals from PySCF 2.15.1. Those are in def2-TZVP. The level with the largest share (97%) of the orbital that ωB97X-D3(BJ)'s ion lacks is moved to ωB97M-V's vertical ionisation energy, as is any that lies above that, and the others keep Hartree–Fock's energies, which are often too deep. The rates depend strongly on those levels, so they're rougher than the peak. It's the total over all the ions that a collision gives, but leaves out excitation followed by autoionisation. Orbitals of like energies are listed together. Atoms beyond Ne have that basis uncontracted, and SBKJC core potentials, after Huo and Kim (Chem. Phys. Lett. 319, 576). Ionisation from those cores is left out.", "on_G₀W₀'s_levels": "The same sum, on ωB97X-D3(BJ)'s orbitals in that basis, with their binding energies from PySCF's G₀W₀ (density-fitted, by analytic continuation), and with no level moved. Each estimates a band of the photoelectron spectrum, without spin–orbit coupling, though beyond about 20 eV a real band often breaks up into satellites. Levels that DFT puts deeper than 40 eV only keep DFT's energies, and are marked so. A level's make-up is Löwdin's, in the free atoms' orbitals.", "dipole_and_polarisability": "ωB97M-V without its VV10 term, in PySCF, with all electrons in x2c-TZVPPall and diffuse functions. The polarisability is the electronic part alone, from the dipole in small static fields."}, "checks_against_measurements": ["On 1 measured peak cross section of a transition metal's compound, BEB on Hartree–Fock's levels is off by 0.30 Å² (2.0%), but that is too few to judge. BEB on G₀W₀'s levels is off by 9.7%.", "The rates, and the cross sections away from the peak, aren't checked.", "On 23 measured first photoelectron bands of transition metals' compounds (mostly closed shells), G₀W₀ is off by a mean of 0.25 eV (2.6%) and at most 0.7 eV, which passes the limit of 5% that was set beforehand. Their deeper levels aren't checked.", "On 16 measured polarisabilities (of hydrides, halides, three metallocenes and OsO4), ωB97M-V is off by a mean of 0.31 Å³ (3.6%), which passes the limit of 6% that was set beforehand, as do its trends. It had no case like this one, so this counts as unchecked."], "vertical_ionisation_energy_eV": {"ωB97M-V": 10.37, "PBE0-D3(BJ)": 10.19, "r²SCAN-D4": 10.01, "B2GP-PLYP-D3(BJ)": 10.4, "CCSD(T)": 10.56}, "Hartree–Fock_orbitals_[binding_eV,kinetic_eV,electrons]": [[11.0, 26.8, 2, "moved to the ionisation energy"], [12.2, 27.6, 4], [12.6, 24.8, 4], [13.1, 27.3, 2], [13.6, 23.9, 4], [14.3, 22.8, 4], [14.9, 21.1, 2], [15.0, 26.7, 2], [15.6, 27.0, 2], [15.9, 24.6, 2], [16.6, 32.0, 2], [18.0, 26.5, 2], [21.9, 34.1, 2], [28.8, 40.2, 2], [29.5, 16.3, 4], [30.1, 15.6, 4], [53.1, 46.6, 6], [92.2, 36.2, 2], [306.4, 435.9, 4]], "BEB_cross_section_Å²": {"12 eV": 0.221, "15 eV": 1.99, "20 eV": 6.87, "30 eV": 13.5, "50 eV": 19.0, "70 eV": 20.1, "100 eV": 19.4, "200 eV": 15.3, "500 eV": 8.88, "1000 eV": 5.36}, "its_peak": {"eV": 73, "Å²": 20.1}, "BEB_rate_coefficient_for_Maxwellian_electrons_m³_per_s": {"kT = 2 eV": {"value": 2.9e-16, "with_the_methods'_highest_and_lowest_ionisation_energies": [2.8e-16, 3.2e-16]}, "kT = 3 eV": {"value": 3e-15, "with_the_methods'_highest_and_lowest_ionisation_energies": [2.9e-15, 3.1e-15]}, "kT = 5 eV": {"value": 2.3e-14, "with_the_methods'_highest_and_lowest_ionisation_energies": [2.3e-14, 2.4e-14]}, "kT = 10 eV": {"value": 1.3e-13, "with_the_methods'_highest_and_lowest_ionisation_energies": [1.3e-13, 1.3e-13]}}, "on_G₀W₀'s_levels": {"G₀W₀_levels_[binding_eV,kinetic_eV,electrons,make-up]": [[10.6, 28.7, 2, "72% C 2p, 23% Cl 3p"], [11.2, 28.4, 4, "76% Cl 3p"], [11.7, 25.2, 4, "96% Cl 3p"], [12.0, 27.2, 2, "61% Cl 3p, 21% C 2p"], [12.5, 25.2, 2, "89% Cl 3p"], [12.7, 23.5, 2, "84% Cl 3p"], [13.2, 23.0, 4, "78% Cl 3p"], [13.7, 21.6, 2, "73% Cl 3p, 25% Ta 5d"], [13.7, 27.2, 2, "76% Cl 3p"], [14.2, 27.5, 2, "71% Cl 3p, 22% Ta 5d"], [14.5, 27.3, 2, "54% Cl 3p"], [14.9, 29.5, 2, "43% C 2p, 30% Cl 3p"], [16.3, 26.8, 2, "65% C 2p, 23% H 1s"], [19.4, 34.8, 2, "32% C 2s, 30% H 1s"], [24.6, 41.3, 2, "64% C 2s"], [24.7, 16.2, 4, "90% Cl 3s"], [25.0, 16.3, 2, "93% Cl 3s"], [25.5, 14.8, 2, "81% Cl 3s"], [47.9, 46.5, 6, "98% Ta 5p", "DFT's"], [82.4, 36.6, 2, "97% Ta 5s", "DFT's"], [280.3, 435.4, 4, "99% C 1s", "DFT's"]], "BEB_cross_section_Å²": {"12 eV": 0.413, "15 eV": 3.33, "20 eV": 9.11, "30 eV": 16.7, "50 eV": 22.4, "70 eV": 23.3, "100 eV": 22.3, "200 eV": 17.3, "500 eV": 9.93, "1000 eV": 5.97}, "its_peak": {"eV": 69, "Å²": 23.3}, "BEB_rate_coefficient_for_Maxwellian_electrons_m³_per_s": {"kT = 2 eV": 4.5e-16, "kT = 3 eV": 4.3e-15, "kT = 5 eV": 3.1e-14, "kT = 10 eV": 1.7e-13}, "agreement": "Its first level, at 10.62 eV, is 2% above ωB97M-V's vertical ionisation energy. Its peak is 16% above that on Hartree–Fock's levels, and its rate at kT = 3 eV is 44% above theirs."}, "in_ωB97M-V": {"dipole_moment_D": 1.67, "mean_polarisability_Å³": 19.0}, "atoms_in_ωB97X-D3(BJ)_Å": "Ta 0.000 0.000 0.000; C -0.163 0.761 -2.972; C 0.158 -0.200 -2.105; H -0.209 0.564 -4.041; H -0.398 1.774 -2.662; H 0.370 -1.192 -2.497; Cl -1.960 0.798 0.848; Cl -0.836 -2.157 -0.078; Cl 1.780 -0.659 1.254; Cl 0.848 2.139 -0.214", "run_times": ["ωB97X-D3(BJ) relaxations of a neutral species, with its vibrations, and its single points in four functionals and with spin–orbit coupling, and its ions at that structure, its Hartree–Fock orbitals and its dipole in small fields, in PySCF (10 atoms): 1,618 s on 8 vCPUs (AMD EPYC).", "ωB97X-D3(BJ) single points of a neutral and its cation, with the neutral's Hartree–Fock orbitals and G0W0 levels, in PySCF (10 atoms): 137 s on 8 vCPUs (Intel Xeon)."]}